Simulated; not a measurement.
{"formula": "V12PtAl3", "space_group": "Pmmm", "property": "orbital make-up of the electronic states", "method": {"name": "r²SCAN, with Löwdin's projections of the states", "program": "our DFT code", "known_error": "In our tests on 61 crystals, our DFT code and VASP agreed within 0.05 eV on a centre and 1 point on a share nine times in ten, but another choice of orbitals often changes a share by 10 to 60% of itself, and typically moves a centre by 0.1 eV, or by 0.3 for an early metal's d and 0.7 for a metal's p."}, "notes": ["Our DFT code projects the states on free atoms' orbitals, made orthogonal by Löwdin's method, and our own script averages over energy, so counts and shares are approximate.", "A shell's centre is the mean energy of the middle 80% of its filled states, over all its element's atoms, and its marks are the means around their 10% and 90% points. Its count includes its share of the bonds, so a formally empty shell has one too.", "Energies are from the Fermi level, and states are counted down to −12 eV, or −17 for V 3d and Al 3p. A shell may have gaps between its marks, so its centre is a mean and needn't be a level. Weight in a distant band can pull a mark far out, and the centre too.", "Densities of states are of both spins, and are converged to about 5%, except beside narrow peaks and in dips. Those at the Fermi level are averaged over about 0.1 eV, so beside a steep edge they take in its tail.", "The rest of the states lies in shells that aren't named, such as most elements' outer s, or in no orbital, as between the atoms. Most metals' empty p shells aren't projected on, so their neighbours' counts and shares take in part of that weight.", "These states are calculated without spin–orbit coupling, which would split Pt 5d.", "The remaining notes are on the crystal's structure and ground state.", "r²SCAN can give a metal moments that are too large, or that the real one lacks, and can choose the wrong order."], "structure": {"cell": {"a": 4.787, "b": 4.764, "c": 9.615}, "sites": [["V", "2m", 0, 0.2493, 0], ["V", "2n", 0, 0.2471, 0.5], ["V", "2s", 0.5, 0, 0.1203], ["V", "2s", 0.5, 0, 0.3673], ["V", "4x", 0.2551, 0.5, 0.2499], ["Pt", "1f", 0.5, 0.5, 0], ["Al", "1h", 0.5, 0.5, 0.5], ["Al", "2q", 0, 0, 0.2506]], "relaxed_in": "r²SCAN", "starting_structure": "a calculated one from the Alexandria database"}, "values": {"filled_shells": {"V 3d": {"electrons_per_atom": 4.0, "centre_eV": -1.47, "lower_mark_eV": -3.7, "upper_mark_eV": -0.3}, "Pt 5d": {"electrons_per_atom": 8.7, "centre_eV": -4.92, "lower_mark_eV": -5.3, "upper_mark_eV": -3.0}, "Al 3p": {"electrons_per_atom": 2.6, "centre_eV": -2.65, "lower_mark_eV": -4.8, "upper_mark_eV": -0.9}}, "states_at_the_fermi_level_per_eV_per_atom": 1.09, "mean_states_per_eV_per_atom_in_ranges_from_the_fermi_level": {"−1.5 to 0 eV": 1.29, "−0.3 to 0 eV": 1.28, "0 to 0.3 eV": 0.97, "0 to 1.5 eV": 0.82}, "shares_at_the_fermi_level_percent": {"V 3d": 85, "Al 3p": 4, "Pt 5d": 1, "the rest": 10}, "states_at_the_fermi_level_per_eV_per_atom_of_its_element": {"V 3d": 1.24, "Pt 5d": 0.17, "Al 3p": 0.24}}, "ground_state": {"method": "r²SCAN", "program": "our DFT code", "energy_above_hull_meV_per_atom": 65, "magnetic_order": "antiferromagnetic"}, "notes_on_the_results": {"notes": ["Within 1.5 eV of the Fermi level the density of states, per eV and atom and averaged over about 0.1 eV, is highest (1.84) at −1.40 eV. It stays above half of that from −2.18 to −0.68 eV, which reaches beyond those 1.5 eV. Within 1.5 eV of the Fermi level it is lowest (0.51) at +0.75 eV."]}, "run_times": {"this_property": ["Our DFT code, r²SCAN single point with density of states (16 atoms, 256 k-points, 1,372-point k-mesh for the density of states, spin-polarised): 4.2 min on 16 vCPUs (AMD EPYC)."]}}